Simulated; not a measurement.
{"conductor": "NiSi (MnP type)", "space_group": "Pnma", "boundary": "(101) twin boundary", "disorientation_deg": 85, "guest": "F as an interstitial", "series": ["The resistance that guests add to the (101) twin boundary of NiSi (MnP type)", "The resistance that F adds to conductors' grain boundaries"], "method": "Landauer transmission at zero bias between two semi-infinite perfect crystals, from plane-wave PAW DFT in our DFT code, in r²SCAN, PBEsol and LAK (the meta-GGA of Lebeda, Aschebrock and Kümmel), all on one structure. The junction's potential comes from a slab of 425 atoms, with about 15 Å or more of each crystal, k-points that span 38 Å or more, a Gaussian smearing of 0.1 eV and no search for lower electronic states. Each crystal's potential comes from a bulk run of its own. The plane waves fade out smoothly around 570 eV in r²SCAN, 510 eV in PBEsol and 570 eV in LAK. The conductance per area, G, is averaged over the electrons' energies at 300 K, with the atoms at rest, and is summed over 311 inequivalent k-points in r²SCAN, which the program refined. With G₁ and G₂ the perfect crystals' ballistic conductances, the specific resistance is 1/G − (1/G₁ + 1/G₂)/2, a formula that takes the arriving electrons' directions to be randomised. 1 fΩ m² is 10⁻¹⁵ Ω m². Those sizes and methods are of the cell with 0.99 guests per nm². The clean boundary has the same cutoffs, in its own repeat.", "structure_found_by": "The clean boundary is flat, ordered and at 0 K. 978 trials on interatomic potentials, ranked by the learned potential PET-MAD, proposed its forms, at the crystal's own composition. r²SCAN relaxed the best in a periodic bicrystal, whose boundaries are about 13 Å apart, and this is the lowest that ended soundly, or the simplest that ties with it. It was then set between two perfect crystals at r²SCAN's lattice, which were held at the offset of that bicrystal's grains, and r²SCAN relaxed the 20 Å between them again, in a slab with about 7 Å or more of each. At 0.99 guests per nm², a learned potential proposed the guest's sites, r²SCAN relaxed 12 of them, and the lowest sound one was taken. Every cell was relaxed as a bicrystal with guests at one of its two boundaries, whose grains could part and slide, and then between perfect crystals as the clean one was. The guests are an ordered array, and not a random one. The dilute guest had no moment over 0.1 μB, so no cell has spin.", "tests": "On 15 ordered grain boundaries in 11 conductors, 25 Å of each crystal in the slab changed the resistance by at most 0.5%. Relaxing a region about 10 Å thicker around each of those boundaries changed its resistance by at most 2%. As a second code, SIESTA with TBtrans repeated 200 of our smaller ordered boundaries in PBEsol, on the same structures and by the same formula. Of those, 95 had a guest, and 183 were drawn at random. It gave no result on 2 more. Our DFT code's whole resistance differed from SIESTA's by a median 1.3%, and by at most 20%. In seven null tests, in which the guest was the host's own atom in a shaken supercell, the resistance came within 1.5% of the clean boundary's, and our margin for a real change is twice that. Without the refined run, what the guests add in the main method moved by a median 0.2% of the clean boundary's resistance, and by at most 3%, in 51 cells of 19 cases. A null test at copper's coherent twin was then 3.6% off, so without that run the margin is 7% at a boundary that reflects under a tenth.", "lab_check": "We found no usable measurement of what a known amount of an impurity adds to a boundary's resistance. On elemental metals' clean boundaries this method missed its lab check, as in earlier studies, since real polycrystals resisted up to several times as much.", "doubts": ["Some of these results are doubtful; see the notes after them."], "the_dilute_site": {"about": "In r²SCAN, PBEsol and RPBE, on r²SCAN's structures, scaled to each method's lattice, at a fixed length and at 0 K. A negative energy favours the boundary over the guest's lowest such site in the bulk. In 20 tests, twice the area moved such an energy by about 0.04 eV on average (3 to 6% of the mean size), and by 0.2 eV at most. The lab check above isn't of these energies.", "sort": "an added atom", "distance_from_the_boundary's_plane_A": 0.44, "segregation_energy_eV": {"r²SCAN": -2.54, "PBEsol": -2.46, "RPBE": -2.3}}, "by_coverage": [{"guests_per_nm2": 0.99, "guests'_spacing_along_their_rows_and_between_those_A": [10.1, 10.0], "doubts": ["Some of these results are doubtful; see the notes after them."], "results": {"r²SCAN": {"specific_resistance_fOhm_m2": 2.05, "conductance_per_fOhm_m2": 0.2736, "perfect_crystal's_ballistic_conductance_per_fOhm_m2": 0.624, "percent_of_channels_reflected": 56.1, "program's_estimate_of_the_k_sum's_error_in_the_conductance_percent": 0.8}, "PBEsol": {"specific_resistance_fOhm_m2": 1.95, "conductance_per_fOhm_m2": 0.2834, "perfect_crystal's_ballistic_conductance_per_fOhm_m2": 0.632, "percent_of_channels_reflected": 55.2, "program's_estimate_of_the_k_sum's_error_in_the_conductance_percent": 0.8}, "LAK": {"specific_resistance_fOhm_m2": 2.15, "conductance_per_fOhm_m2": 0.2654, "perfect_crystal's_ballistic_conductance_per_fOhm_m2": 0.618, "percent_of_channels_reflected": 57.0, "program's_estimate_of_the_k_sum's_error_in_the_conductance_percent": 0.8}}, "clean_boundary's_specific_resistance_fOhm_m2": {"r²SCAN": 1.68, "PBEsol": 1.61, "LAK": 1.75}, "added_resistance_fOhm_m2": {"r²SCAN": 0.38, "PBEsol": 0.34, "LAK": 0.4}, "added_as_percent_of_the_clean": {"r²SCAN": 22, "PBEsol": 21, "LAK": 23}, "agreement": "All 3 methods with a value have it raise the resistance, by 21% to 23%.", "in_r²SCAN": {"guest's_neighbours_within_1.25_times_its_shortest_bonds_A": {"Si": [1.71], "Ni": [2.12]}, "widening_over_the_clean_boundary_A": 0.1, "grains'_slide_from_the_start_A": 0.21, "largest_change_in_a_distance_under_3.5_A_from_the_start_A": 0.08, "guest's_Bader_charge_e": -0.91}, "notes_on_the_results": {"doubts": ["In r²SCAN and PBEsol and LAK this cell or the clean one lacks the second, refined self-consistent run, so their difference is less sure.", "In r²SCAN, PBEsol and LAK: a crystal's potential in the slab strays from its bulk's by over 0.15 eV somewhere, so the slab may be too short."]}}], "the_boundary": {"about": "In r²SCAN, for the clean boundary in the periodic bicrystal. A bond joins unlike atoms within 2.94 Å. An atom is disturbed if its neighbours lie, as a root mean square, over a tenth of the shortest bond from their places in either grain.", "lattice_constants_A": [5.111, 3.345, 5.569], "energy_J_m2": 0.573, "excess_volume_A3_per_A2": 0.15, "repeat's_area_A2": 50.6, "the_boundary's_plane_is": "a glide plane", "disturbed_atoms_per_nm2": 39.6, "net_bonds_missing_per_nm2": 7.9, "shortest_distances_A": {"bicrystal": {"Ni–Ni": 2.54, "Ni–Si": 2.23, "Si–Si": 2.62}, "bulk": {"Ni–Ni": 2.64, "Ni–Si": 2.26, "Si–Si": 2.65}}}, "structure_at_0.99_guests_per_nm2": {"guest's_place_among_the_atoms_between_counted_from_0": 92, "repeat_in_the_plane_A": [[6.6893, 7.5588, 0.0], [-6.6893, 7.5588, 0.0]], "lower_crystal": {"fills_the_heights_below_A": 3.568, "vectors_A": [[3.3447, 0.0, 0.0], [0.0, 7.5588, 0.0], [0.0, -3.4559, 3.7655]], "atoms_A": [["Ni", 5.853, 11.935, 5.518], ["Ni", 7.525, 8.209, 5.46], ["Ni", 7.525, 6.982, 7.803], ["Ni", 5.853, 10.709, 7.861], ["Si", 5.853, 8.859, 3.882], ["Si", 7.525, 10.419, 6.301], ["Si", 7.525, 10.058, 9.439], ["Si", 5.853, 8.499, 7.02]]}, "atoms_between_A": [["Si", -0.839, 1.299, 3.88], ["Si", -0.833, 8.859, 3.881], ["Si", -4.179, 8.858, 3.88], ["Si", 2.505, 8.859, 3.881], ["Ni", 0.836, 2.878, 4.034], ["Ni", 0.836, 10.436, 4.046], ["Ni", -2.507, 10.435, 4.044], ["Ni", -2.511, 2.876, 4.044], ["Ni", -0.835, 6.606, 4.098], ["Ni", 5.852, 6.605, 4.096], ["Ni", 2.506, 6.606, 4.098], ["Ni", -4.18, 6.605, 4.096], ["Ni", -5.853, 8.202, 5.456], ["Ni", 0.836, 8.212, 5.476], ["Ni", -2.502, 8.209, 5.465], ["Ni", 4.173, 8.209, 5.465], ["Ni", -0.834, 4.384, 5.516], ["Ni", -0.84, 11.932, 5.521], ["Ni", 2.506, 4.384, 5.516], ["Ni", 2.511, 11.932, 5.521], ["Si", 0.836, 5.962, 5.682], ["Si", 0.836, 13.509, 5.668], ["Si", 4.18, 5.956, 5.674], ["Si", -2.508, 5.956, 5.674], ["Si", 0.836, 2.863, 6.294], ["Si", 0.836, 10.425, 6.315], ["Si", -2.509, 10.421, 6.306], ["Si", -2.508, 2.862, 6.306], ["Si", -0.831, 0.941, 7.01], ["Si", -4.187, 8.5, 7.01], ["Si", -0.835, 8.502, 7.042], ["Si", 2.506, 8.502, 7.042], ["Si", -0.833, 5.412, 7.648], ["Si", -0.845, 12.957, 7.65], ["Si", 2.505, 5.412, 7.648], ["Si", -4.173, 5.398, 7.65], ["Ni", -5.853, 6.971, 7.794], ["Ni", 4.185, 6.995, 7.796], ["Ni", -2.513, 6.995, 7.796], ["Ni", 0.836, 6.993, 7.826], ["Ni", -0.835, 3.152, 7.85], ["Ni", 2.507, 3.152, 7.85], ["Ni", -0.844, 10.702, 7.874], ["Ni", 2.516, 10.702, 7.874], ["Ni", 0.836, 12.32, 9.192], ["Ni", 4.155, 4.745, 9.202], ["Ni", -2.483, 4.745, 9.201], ["Ni", 0.836, 4.795, 9.222], ["Ni", -4.21, 8.472, 9.264], ["Ni", -0.807, 0.913, 9.264], ["Ni", -0.839, 8.498, 9.31], ["Ni", 2.511, 8.498, 9.31], ["Si", 0.836, 2.526, 9.433], ["Si", -2.535, 10.047, 9.463], ["Si", 4.207, 10.047, 9.463], ["Si", 0.836, 10.058, 9.483], ["Si", 4.194, 6.96, 10.053], ["Si", -2.521, 6.96, 10.053], ["Si", -5.853, 6.941, 10.066], ["Si", 0.836, 7.013, 10.116], ["Si", -0.872, 12.584, 10.763], ["Si", -4.145, 5.025, 10.763], ["Si", -0.828, 5.099, 10.791], ["Si", 2.5, 5.099, 10.791], ["Si", -4.275, 9.483, 11.404], ["Si", -0.742, 1.924, 11.404], ["Si", -0.852, 9.562, 11.486], ["Si", 2.525, 9.562, 11.486], ["Ni", 0.836, 11.152, 11.488], ["Ni", 0.836, 3.58, 11.512], ["Ni", -2.59, 11.101, 11.529], ["Ni", -2.427, 3.542, 11.529], ["Ni", 5.867, 7.207, 11.606], ["Ni", -4.194, 7.207, 11.605], ["Ni", 2.556, 7.267, 11.643], ["Ni", -0.884, 7.267, 11.643], ["Ni", -2.642, 8.876, 12.811], ["Ni", 4.314, 8.876, 12.811], ["Ni", -0.891, 12.568, 13.023], ["Ni", -4.126, 5.009, 13.023], ["Ni", 2.462, 5.072, 13.062], ["Ni", -0.789, 5.072, 13.062], ["Si", 0.836, 14.089, 13.137], ["Si", 0.836, 6.916, 13.198], ["Si", -2.506, 6.649, 13.203], ["Si", 4.179, 6.649, 13.203], ["Si", 0.836, 10.841, 13.677], ["Ni", 2.119, 8.894, 13.729], ["Ni", -0.446, 8.894, 13.729], ["Si", -2.506, 10.898, 13.802], ["Si", -2.511, 3.34, 13.802], ["Si", 0.836, 3.454, 13.805], ["F", 0.836, 1.74, 13.828], ["Si", -4.177, 6.118, 15.167], ["Si", -0.84, 13.677, 15.167], ["Ni", -0.768, 11.386, 15.2], ["Ni", 2.44, 11.386, 15.2], ["Ni", -5.853, 7.695, 15.21], ["Ni", -2.495, 7.686, 15.218], ["Ni", 4.168, 7.686, 15.218], ["Si", 2.502, 6.083, 15.245], ["Si", -0.829, 6.083, 15.245], ["Ni", 2.548, 3.837, 15.256], ["Ni", -0.875, 3.837, 15.256], ["Ni", 0.836, 7.596, 15.375], ["Si", -4.081, 9.208, 15.935], ["Si", -0.935, 1.65, 15.935], ["Si", 2.474, 9.18, 15.956], ["Si", -0.801, 9.18, 15.956], ["Si", 0.836, 3.517, 16.668], ["Si", -2.446, 11.093, 16.706], ["Si", -2.571, 3.535, 16.706], ["Si", 0.836, 11.072, 16.749], ["Si", -5.853, 6.656, 17.252], ["Si", 4.176, 6.626, 17.258], ["Si", -2.503, 6.626, 17.258], ["Si", 0.836, 6.566, 17.35], ["Ni", -4.199, 5.102, 17.444], ["Ni", -0.817, 12.661, 17.444], ["Ni", 2.54, 5.047, 17.48], ["Ni", -0.867, 5.047, 17.48], ["Ni", 0.837, 1.334, 17.495], ["Ni", -2.469, 8.875, 17.548], ["Ni", 4.141, 8.875, 17.548], ["Ni", 0.836, 8.864, 17.583], ["Ni", -4.178, 7.267, 18.857], ["Ni", 5.851, 7.267, 18.858], ["Ni", 2.517, 7.246, 18.885], ["Ni", -0.844, 7.246, 18.885], ["Ni", 0.836, 3.527, 18.934], ["Ni", -2.489, 11.096, 18.96], ["Ni", -2.527, 3.537, 18.96], ["Ni", 0.837, 11.103, 18.98], ["Si", -4.177, 9.517, 19.074], ["Si", -0.839, 1.958, 19.074], ["Si", 2.503, 9.505, 19.126], ["Si", -0.83, 9.505, 19.126], ["Si", -4.184, 5.07, 19.712], ["Si", -0.832, 12.629, 19.712], ["Si", 2.515, 5.043, 19.727], ["Si", -0.842, 5.043, 19.727], ["Si", 0.837, 6.97, 20.445], ["Si", -5.853, 6.989, 20.432], ["Si", -2.515, 6.976, 20.444], ["Si", 4.188, 6.976, 20.444], ["Si", 0.837, 10.066, 21.097], ["Si", 0.837, 2.509, 21.063], ["Si", -2.505, 10.066, 21.078], ["Si", 4.178, 10.066, 21.078], ["Ni", -0.834, 8.483, 21.241], ["Ni", -0.836, 0.934, 21.226], ["Ni", -4.18, 8.493, 21.226], ["Ni", 2.508, 8.483, 21.241], ["Ni", 0.837, 4.76, 21.285], ["Ni", 0.837, 12.329, 21.284], ["Ni", -2.518, 4.765, 21.289], ["Ni", 4.191, 4.765, 21.289], ["Ni", -0.837, 10.721, 22.658], ["Ni", -0.835, 3.161, 22.651], ["Ni", 2.508, 3.161, 22.651], ["Ni", 2.51, 10.721, 22.658], ["Ni", 0.837, 6.991, 22.71], ["Ni", -5.853, 6.995, 22.703], ["Ni", -2.509, 6.993, 22.708], ["Ni", 4.182, 6.993, 22.708], ["Si", -0.837, 5.414, 22.865], ["Si", -0.833, 12.975, 22.868], ["Si", -4.183, 5.417, 22.868], ["Si", 2.51, 5.414, 22.865]], "upper_crystal": {"fills_the_heights_above_A": 23.181, "vectors_A": [[-3.3447, 0.0, 0.0], [0.0, -7.5588, 0.0], [0.0, 3.4559, 3.7655]], "atoms_A": [["Ni", 7.526, 11.097, 18.946], ["Ni", 5.854, 14.823, 18.888], ["Ni", 5.854, 16.05, 21.231], ["Ni", 7.526, 12.323, 21.289], ["Si", 7.526, 14.173, 17.31], ["Si", 5.854, 12.613, 19.729], ["Si", 5.854, 12.974, 22.867], ["Si", 7.526, 14.533, 20.448]]}}, "notes_on_the_results": {"doubts": ["Few or none of the search's random starts led straight to this form, so a lower one may well exist."]}, "run_times": ["r²SCAN relaxation between two leads, in our DFT code (148 atoms): 13 s on one H200.", "r²SCAN relaxation of a bicrystal and its third vector, in our DFT code, 2 runs (224 to 225 atoms): 189 to 531 s each on 32 vCPUs (AMD EPYC 9755).", "r²SCAN relaxation between two leads, in our DFT code (297 atoms): 1,189 s on 32 vCPUs (AMD EPYC 9755).", "r²SCAN transmission in our DFT code (425 atoms): 1,610 s on one H100.", "PBEsol transmission in our DFT code (425 atoms): 1,591 s on one H100.", "LAK transmission in our DFT code (425 atoms): 1,951 s on one H100.", "r²SCAN transmission in our DFT code (212 atoms): 11,308 s on 32 vCPUs (Intel Xeon).", "PBEsol transmission in our DFT code (212 atoms): 6,451 s on 32 vCPUs (AMD EPYC 9755).", "LAK transmission in our DFT code (212 atoms): 4,368 s on 32 vCPUs (AMD EPYC 9755)."]}